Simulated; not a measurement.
{"formula": "YbBi2O4I", "space_group": "P4/mmm", "property": "refractive index and optical absorption", "method": {"name": "r²SCAN by independent particles, moved to HSE06's gap, without excitons, local fields, phonons or spin–orbit coupling", "program": "dft", "known_error": "We have no test on compounds of ytterbium, and in our tests on 54 other crystals with direct gaps over 1.2 eV, it missed the refractive index measured below the gap by 3% on average."}, "notes": ["Spin–orbit coupling, which is left out, splits a partly filled f shell, and may change the gap and this spectrum markedly.", "The onsets share the error of HSE06's gap. We have no test on such magnets, and in our tests on 44 magnetic insulators of 3d metals HSE06 missed the measured gap by 0.7 eV on average.", "The remaining notes are on the crystal's structure and ground state.", "r²SCAN binds trivalent Yb too weakly, by about 0.6 eV for each Yb atom beyond its usual error, and divalent YbCl₂ by 0.4, in our tests against measurement. It also puts Yb's filled 4f levels too high, which narrows the gap of a compound of divalent Yb or closes it.", "Beside the open 4f shell of trivalent Ce, Eu or Yb, the gap in r²SCAN usually opens at the 4f levels, and was 4 to 8 times too narrow in our tests on five oxides.", "With spin–orbit coupling a gap in r²SCAN is usually too narrow, so it needn't be nearer the real one than the gap without.", "r²SCAN can choose the wrong magnetic order, or give one to a crystal that really has none."], "caution": "Some of these results are doubtful; see the notes after them.", "structure": {"cell": {"a": 3.885, "c": 9.668}, "sites": [["Yb", "1a", 0, 0, 0], ["Bi", "2h", 0.5, 0.5, 0.2532], ["O", "4i", 0, 0.5, 0.1393], ["I", "1b", 0, 0, 0.5]], "relaxed_in": "r²SCAN", "starting_structure": "a measured one from the Crystallography Open Database"}, "values": {"refractive_index_at_long_wavelengths": 2.29, "electronic_permittivity": 5.26, "refractive_index_at_589_nm": 2.39, "refractive_index_at_589_nm_by_polarisation": {"across c": 2.42, "along c": 2.34}, "birefringence_at_long_wavelengths": 0.067, "birefringence_at_589_nm": 0.083, "abbe_number": null, "onset_of_direct_absorption_at_1_per_μm_eV": 3.27, "onset_above_band_gap_eV": 1.05, "onset_of_direct_absorption_at_10_per_μm_eV": 3.8, "direct_absorption_at_589_nm_per_μm": 0, "efficiency_of_an_ideal_solar_cell_0.5_μm_thick_by_direct_absorption_percent": 8.9}, "ground_state": {"method": "r²SCAN", "program": "dft", "energy_above_hull_meV_per_atom": 0, "magnetic_order": "antiferromagnetic"}, "notes_on_the_results": {"notes": ["The shift to HSE06's gap, of 1.71 eV, is probably set by d or f levels. It would then be false for the other transitions, and this spectrum far from the real one.", "Every transition is moved up by 1.71 eV, which makes the least direct gap 2.22 eV, as in HSE06. That is also its band gap.", "The transition across r²SCAN's least direct gap is weak: its Kane energy 2|p|²/m is 0.01 eV, as a mean over polarisations (0.02 across c and 0.00 along c). The first transition at that point whose mean Kane energy is 1 eV or more lies 1.80 eV higher.", "Direct absorption that is under 1 per μm, but can still matter in a thick piece, begins at the least direct gap of 2.22 eV.", "Some polarisation reaches 1 per μm at 2.23 eV, and each has done so by 2.65 eV. But they don't all reach it at once until 3.28 eV. By axis, it is first reached at 2.41 eV across c and 2.65 eV along c.", "Up to 9 eV, the mean ε₂, smoothed, has a peak of 10 at 7.3 eV.", "The mean index rises by 0.0586 from 656 to 486 nm, for an Abbe number of 23.7, which doesn't count, since the crystal absorbs at or near those wavelengths.", "Sunlight (AM1.5G) offers 10.3 mA/cm² above the band gap of 2.22 eV, of which a film 500 nm thick on a mirror, with no reflection at its front, absorbs 5.1. With only the radiative loss of a perfect absorber with that gap, a film's efficiency would be 8.9%. That is as uncertain as the absorption near the edge.", "The shift exceeds the gap that it corrects, so the strength of the absorption near the edge is uncertain. Where that absorption is strong, the index is uncertain too, even at long wavelengths. In a magnet one shift for all transitions is crude, and those within an ion's own shell, which colour many such crystals, are missing. With Bi, spin–orbit coupling could lower the edge by anything from almost nothing to about 1.2 eV, depending on which states form it. If p, d or f levels of Bi and I form a band edge, spin–orbit coupling mixes them, which can brighten a weak or forbidden transition, though not one that parity forbids, and can shrink the spread between polarisations. r²SCAN misplaces the f levels of Yb, so the transitions from or to them are unreliable.", "The order of its spins splits polarisations that the given structure makes alike, so the spread of the onsets is unsure, and the birefringence may owe something to that order."]}, "run_times": {"this_property": ["HSE06 single point with band energies (16 atoms, 32 k-points, bands at 6 k-points, spin-polarised): 5.3 min on 16 vCPUs (AMD EPYC).", "r²SCAN single point with independent-particle optics, 2 runs (16 atoms, 128 k-points, spin-polarised): 28 s (1 k-point for the optics, 33 empty bands) and 9.4 min (68 empty bands) on 16 vCPUs (AMD EPYC).", "Together these used 4.0 vCPU-hours."]}}